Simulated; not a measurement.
{"reaction": "BiH2(NEtMe) → BiH2(NHMe) + C2H4", "what": "Loss of an alkene from NEtMe in (ethylmethylamido)dihydridobismuth, in the gas", "ligands": {"NEtMe": "ethylmethylamido", "NHMe": "methylamido"}, "about": "Each species is calculated as one uncharged molecule in vacuum, in its lowest form found, whatever its form in a real solid, liquid or vapour. Molecules are chosen to fill series, and some have never been made.", "series": ["Loss of an alkene from NEtMe in MH2(NEtMe), in the gas", "Loss of an alkene from X in BiH2X, in the gas"], "method": {"program": "The DFT code, in Gaussian basis sets, with all electrons and scalar relativity (X2C).", "structures": "Shapes, conformers and spins were searched with the learned potential OrbMol-v2. The lowest few of each spin were then relaxed in PBE0-D3(BJ), which also gave the harmonic vibrations. That used x2c-TZVPPall on C and H, and the energies' basis on other atoms.", "energies": "Single points on those structures, each with a search for lower electronic states, in x2c-TZVPPall (quadruple zeta from K on) with added diffuse functions, and with no counterpoise correction. Open shells are unrestricted, and so is a singlet where that lowers it. Each species has the spin that is lowest in ωB97M-V, which is the main method. ωB97M(2) is a double hybrid.", "CCSD(T)": "On restricted Hartree–Fock orbitals, in x2c-TZVPPall, plus MP2's change on going to x2c-QZVPPall with added diffuse functions. Hf to Hg instead have cc-pwCVTZ-PP and cc-pwCVQZ-PP, with core potentials. The valence is correlated, with any shells just under it, and the rest is frozen. It isn't extrapolated to a complete basis.", "thermal_terms": "An ideal gas at 1 bar, of rigid rotors with PBE0-D3(BJ)'s unscaled harmonic vibrations. The entropy of modes under about 100 cm⁻¹ is damped by Grimme's formula. Only one conformer counts, so entropies and free energies of floppy molecules are rough. All the methods share these terms, and the spin–orbit shift.", "charges_and_bond_orders": "Intrinsic charges and spin populations come from the DFT code's own form of intrinsic atomic orbitals, and bond orders are Wiberg–Mayer indices in similar orbitals.", "spin_orbit_coupling": "Its shift is that of self-consistent two-component PBE0, in a triple-zeta basis with spin–orbit core potentials on heavy atoms. A light degenerate radical has its first-order lowering instead, and a free F, Cl or Br atom has its hydride's shift plus that lowering (an atom's from the DFT code's built-in PBE atom)."}, "check_against_measurements": "This kind of step is unchecked, as the check had no such case. On 16 measured enthalpies of reductive elimination (of H2, CH4, SiH4 or a halogen, mostly from groups 13 and 14), ωB97M-V is off by a mean of 11 kJ/mol (3.7%), and passes the marks that were set beforehand.", "check_of_the_search": "Of 139 random reactions that were searched again, with 2.5 times the effort and other random starts, 0 of 263 species and 2 of 32 saddles came out over 4 kJ/mol lower. The largest fall in a barrier was 41 kJ/mol (13%). The reaction enthalpies moved by a mean of 0.1 kJ/mol (0.04%). That leaves out 1 whose repeat hadn't ended.", "products_less_reactants": {"enthalpy_at_298_K_kJ_per_mol": {"ωB97M-V": 78.9, "PBE0-D3(BJ)": 92.9, "r²SCAN-D4": 84.4, "ωB97M(2)": 82.8, "CCSD(T)": 78.1}, "agreement": "The 5 values agree on its sign. They span 15 kJ/mol, or 19% of ωB97M-V's.", "its_parts_kJ_per_mol": {"ωB97M-V electronic energy": 87.8, "spin–orbit shift": 0.6, "PBE0-D3(BJ) zero-point energy": -13.0, "heating to 298 K": 3.5}, "PBE0-D3(BJ)_entropy_at_298_K_J_per_mol_K": 162, "ωB97M-V_Gibbs_energy_at_1_bar_kJ_per_mol": {"298 K": 31, "500 K": -3, "700 K": -37}, "D3(BJ)_dispersion's_part_of_PBE0's_value_kJ_per_mol": 12.0}, "barrier": {"path": "One step, in the reactant's spin, in which a hydrogen moves from the alkyl group's second carbon to the ligand's donor atom, whose bond to that group breaks. No other mechanism was searched, and one may be faster.", "search": "It's the lowest found in 24 tries with the learned potential OrbMol-v2, refined in PBE0-D3(BJ). Only the potential's own saddle, which lies close by, was followed downhill to both sides.", "check_against_measurements": "This kind of step is unchecked, as the check had no such case. A check on 9 measured activation energies (of β-hydride elimination from alkyls of B, Al and Ga, and of the decay of SiH4, Si2H6 and GeH4) missed its marks, as only 5 gave a saddle in PBE0. With ωB97M-V added for such saddles, 9 of the same cases give one, and ωB97M-V is off by a mean of 10 kJ/mol (6.3%), and most on Si2H6, whose saddle lies under its products. Its changes between like molecules are 83% off, and too few are clear for a verdict.", "from_the_separate_reactants_to_the_saddle_without_tunnelling": {"enthalpy_at_298_K_kJ_per_mol": {"ωB97M-V": 253.9, "PBE0-D3(BJ)": 236.0, "r²SCAN-D4": 225.3, "ωB97M(2)": 252.6, "CCSD(T)": 246.8}, "agreement": "The 5 values agree on its sign. They span 29 kJ/mol, or 11% of ωB97M-V's.", "its_parts_kJ_per_mol": {"ωB97M-V electronic energy": 271.5, "spin–orbit shift": -2.0, "PBE0-D3(BJ) zero-point energy": -15.7, "heating to 298 K": 0.1}, "PBE0-D3(BJ)_entropy_at_298_K_J_per_mol_K": 0, "ωB97M-V_Gibbs_energy_at_1_bar_kJ_per_mol": {"298 K": 254, "500 K": 254, "700 K": 254}, "D3(BJ)_dispersion's_part_of_PBE0's_value_kJ_per_mol": -0.7}, "saddle_in_PBE0-D3(BJ)": {"imaginary_wavenumber_cm⁻¹": 1302, "breaking": [{"bond": "C–H", "length_Å": 1.652, "order": 0.31}, {"bond": "N–C", "length_Å": 1.533, "order": 0.89}], "forming": [{"bond": "N–H", "length_Å": 1.171, "order": 0.56}], "moving_hydrogen's_intrinsic_charge_e": 0.27, "centre's_intrinsic_charge_e": 0.5, "atoms_Å": "Bi 0.000 0.000 0.000; H 0.208 -1.757 -0.284; H 1.448 -0.011 1.050; C -3.260 0.519 2.704; C -2.806 -0.299 1.551; N -1.299 -0.294 1.838; C -0.909 -1.473 2.632; H -3.678 1.493 2.462; H -3.816 0.006 3.484; H -1.611 0.518 2.622; H -2.957 0.158 0.568; H -3.155 -1.334 1.509; H -1.028 -2.390 2.056; H 0.130 -1.381 2.945; H -1.548 -1.515 3.518"}}, "rates": {"method": "Transition-state theory for this one path, with no tunnelling or recrossing. It's capped where the step or its reverse would outrun the collisions of hard spheres 5 Å across. It's the forward rate alone, in the high-pressure limit, so a small molecule at a reactor's pressure can be far slower, and a surface far faster. The rates aren't checked against measurements, and an error of 10 kJ/mol changes one 8-fold at 300 °C. The methods share their entropies, whose error can be tenfold too, and isn't in the spread.", "200 °C": {"log10_of_the_rate_per_s": {"ωB97M-V": -15.0, "PBE0-D3(BJ)": -13.1, "r²SCAN-D4": -11.9, "ωB97M(2)": -14.9, "CCSD(T)": -14.3}, "spread_across_methods_in_powers_of_ten": 3.2, "in_ωB97M-V": {"set_by": "the saddle", "ΔH_kJ_per_mol": 254, "log10_of_the_prefactor_of_exp(−ΔH/RT)_per_s": 13.0}}, "300 °C": {"log10_of_the_rate_per_s": {"ωB97M-V": -10.1, "PBE0-D3(BJ)": -8.4, "r²SCAN-D4": -7.5, "ωB97M(2)": -10.0, "CCSD(T)": -9.4}, "spread_across_methods_in_powers_of_ten": 2.6, "in_ωB97M-V": {"set_by": "the saddle", "ΔH_kJ_per_mol": 254, "log10_of_the_prefactor_of_exp(−ΔH/RT)_per_s": 13.1}}, "400 °C": {"log10_of_the_rate_per_s": {"ωB97M-V": -6.6, "PBE0-D3(BJ)": -5.2, "r²SCAN-D4": -4.4, "ωB97M(2)": -6.5, "CCSD(T)": -6.0}, "spread_across_methods_in_powers_of_ten": 2.2, "in_ωB97M-V": {"set_by": "the saddle", "ΔH_kJ_per_mol": 255, "log10_of_the_prefactor_of_exp(−ΔH/RT)_per_s": 13.2}}}, "species": [{"species": "BiH2(NEtMe)", "name": "(ethylmethylamido)dihydridobismuth", "formula": "C3H10BiN", "spin": "singlet", "starts_relaxed": {"by the learned potential": 32, "by DFT, until clearly higher": 3}, "in_PBE0-D3(BJ)": {"bonds_to_the_centre": [{"ligand": "H", "count": 1, "distances_Å": {"Bi–H": 1.81}, "bond_order": 0.93, "relaxed_force_constant_N_per_m": 177, "ligand's_intrinsic_charge_e": -0.14}, {"ligand": "H", "count": 1, "distances_Å": {"Bi–H": 1.788}, "bond_order": 0.97, "relaxed_force_constant_N_per_m": 196, "ligand's_intrinsic_charge_e": -0.11}, {"ligand": "NEtMe", "count": 1, "distances_Å": {"Bi–N": 2.153}, "bond_order": 0.86, "relaxed_force_constant_N_per_m": 205, "ligand's_intrinsic_charge_e": -0.32}], "angles_degrees": {"H–Bi–H": [90], "H–Bi–N": [90, 95]}, "centre's_charge_e": {"intrinsic": 0.57, "Bader": 1.06}, "dipole_moment_D": 0.98, "highest_filled_level_eV": -6.13, "orbital_gap_eV": 5.44, "zero_point_energy_kJ_per_mol": 321.0, "entropy_at_298_K_J_per_mol_K": 382, "strongest_harmonic_infrared_bands_[cm⁻¹,km/mol]": [[1741, 258], [1824, 241], [2918, 83], [2945, 87], [3112, 56]], "atoms_Å": "Bi 0.000 0.000 0.000; H 0.446 -1.716 0.367; H 1.402 0.558 0.959; C -3.351 0.348 0.354; C -2.628 -0.285 1.525; N -1.284 0.224 1.714; C -0.709 -0.287 2.938; H -2.895 0.083 -0.605; H -4.388 0.011 0.319; H -3.341 1.435 0.441; H -2.651 -1.386 1.427; H -3.187 -0.061 2.444; H -0.595 -1.384 2.948; H 0.274 0.153 3.111; H -1.354 -0.016 3.784"}}, {"species": "BiH2(NHMe)", "name": "dihydrido(methylamido)bismuth", "formula": "CH6BiN", "spin": "singlet", "starts_relaxed": {"by the learned potential": 24, "by DFT, until clearly higher": 2}, "in_PBE0-D3(BJ)": {"bonds_to_the_centre": [{"ligand": "H", "count": 1, "distances_Å": {"Bi–H": 1.807}, "bond_order": 0.93, "relaxed_force_constant_N_per_m": 180, "ligand's_intrinsic_charge_e": -0.14}, {"ligand": "H", "count": 1, "distances_Å": {"Bi–H": 1.789}, "bond_order": 0.97, "relaxed_force_constant_N_per_m": 195, "ligand's_intrinsic_charge_e": -0.11}, {"ligand": "NHMe", "count": 1, "distances_Å": {"Bi–N": 2.137}, "bond_order": 0.89, "relaxed_force_constant_N_per_m": 215, "ligand's_intrinsic_charge_e": -0.33}], "angles_degrees": {"H–Bi–H": [89], "H–Bi–N": [91, 96]}, "centre's_charge_e": {"intrinsic": 0.58, "Bader": 1.06}, "dipole_moment_D": 1.15, "highest_filled_level_eV": -6.56, "orbital_gap_eV": 5.73, "zero_point_energy_kJ_per_mol": 173.9, "entropy_at_298_K_J_per_mol_K": 326, "strongest_harmonic_infrared_bands_[cm⁻¹,km/mol]": [[460, 70], [1107, 49], [1754, 280], [1819, 233], [2979, 76]], "atoms_Å": "Bi 0.000 0.000 0.000; H -0.013 1.802 -0.139; H 1.354 0.126 1.163; C -1.389 0.939 2.587; N -1.422 -0.116 1.591; H -1.542 1.952 2.190; H -0.420 0.930 3.090; H -2.154 0.757 3.349; H -2.345 -0.185 1.181"}}, {"species": "C2H4", "name": "ethylene", "formula": "C2H4", "smiles": "C=C", "spin": "singlet"}], "run_times": ["search over shapes, conformers and spins, with the learned potential OrbMol-v2, 3 runs (6 to 15 atoms): 14 to 51 s each on 4 vCPUs (AMD EPYC).", "PBE0-D3(BJ) relaxations and vibrations, in the DFT code (15 atoms): 230 s on 8 vCPUs (AMD EPYC).", "single points in four functionals, with PBE0's charges and bond orders, in the DFT code, 2 runs (15 atoms): 126 to 225 s each on 8 vCPUs (AMD EPYC).", "PBE0-D3(BJ) relaxations and vibrations, in the DFT code, 2 runs (6 to 9 atoms): 10 to 173 s each on 4 vCPUs (AMD EPYC).", "single points in four functionals, with PBE0's charges and bond orders, in the DFT code, 2 runs (6 to 9 atoms): 17 to 99 s each on 4 vCPUs (AMD EPYC).", "PBE0 single points without and with spin–orbit coupling, in the DFT code, 4 runs (6 to 15 atoms): 3 to 18 s each on 4 vCPUs (AMD EPYC).", "CCSD(T) in a triple-zeta basis, and MP2 in a quadruple-zeta one, in the DFT code, 3 runs (9 to 15 atoms): 23 to 95 s each on 16 vCPUs (AMD EPYC).", "CCSD(T) in a triple-zeta basis, and MP2 in a quadruple-zeta one, in the DFT code (6 atoms): 5 s on 4 vCPUs (AMD EPYC).", "search for the saddle point, with the learned potential OrbMol-v2 (15 atoms): 385 s on 4 vCPUs (AMD EPYC).", "PBE0-D3(BJ) saddle search and vibrations, in the DFT code (15 atoms): 136 s on 8 vCPUs (AMD EPYC)."]}